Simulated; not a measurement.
{"formula": "Fe2CoAl8", "space_group": "C2/m", "property": "Bader charges", "method": {"name": "r²SCAN, with Bader's analysis of the density", "program": "our DFT code", "known_error": "In our tests on over 100 crystals, our DFT code's and VASP's mean charges of an element differed by 0.01 e in the median, and by about 0.3 e at most, in perchlorates, where our DFT code's match a calculation with all the electrons."}, "notes": ["Sites are numbered by element in the order of the structure's list, and are given only where an element's atoms differ by 0.05 e or more.", "A Bader charge is not an oxidation state: in a salt it's usually smaller, and in an alloy it also counts how the atoms share the space.", "Our own script averages the atoms' charges, and gives any maximum of the density on a bond between two like atoms of a non-metal or metalloid to those atoms.", "Electrons between the atoms, as in an electride, count as an atom's unless the density has a maximum there.", "The remaining notes are on the crystal's structure and ground state.", "r²SCAN puts the magnetic metals Cr, Fe and Co too low in energy beside many of their compounds, so one that has been made can seem unstable, most of all where that element is among its competing phases.", "r²SCAN can give a metal moments that are too large, or that the real one lacks, and can choose the wrong order."], "caution": "The crystal's structure or ground state is in some doubt; see the notes after the results.", "values": {"mean_charges_e": {"Fe": -3.11, "Co": -4.11, "Al": 1.29}, "charges_of_unlike_sites_e": {"Al1": 0.95, "Al2": 1.49, "Al3": 1.31, "Al4": 1.41}, "mean_basin_volumes_Å3": {"Fe": 25.2, "Co": 29.9, "Al": 9.6}}, "structure": {"cell": {"a": 16.324, "b": 4.071, "c": 4.935, "beta": 106.57}, "sites": [["Fe", "4i", 0.3078, 0, 0.2054], ["Co", "2a", 0, 0, 0], ["Al", "4i", 0.0865, 0, 0.4756], ["Al", "4i", 0.1517, 0, 0.0218], ["Al", "4i", 0.2624, 0, 0.6711], ["Al", "4i", 0.4559, 0, 0.1814]], "relaxed_in": "r²SCAN", "starting_structure": "a calculated one from the Alexandria database"}, "ground_state": {"method": "r²SCAN", "program": "our DFT code", "energy_above_hull_meV_per_atom": 102, "magnetic_order": "antiferromagnetic"}, "notes_on_the_results": {"notes": ["The remaining notes are on the crystal's structure and ground state.", "In its magnetic order, a distortion strains the crystal by up to 0.5% and shifts atoms by up to 0.03 Å, which is averaged out in the structure that is given."]}, "run_times": {"this_property": ["Our DFT code, r²SCAN single point with Bader charges (22 atoms, 320 k-points, spin-polarised): 2.1 min on 16 vCPUs (AMD EPYC)."]}}